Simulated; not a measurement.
{"formula": "La3Cu4Au2", "space_group": "C2/m", "property": "optical response and colour of a metal", "method": {"name": "r²SCAN", "program": "dft", "known_error": "In our tests on 21 metals, its reflectance near 633 nm missed the measured one by 4 percentage points in the median, but by 19 to 28 in copper, TiN and AuAl₂, and in an earlier test by 38 in VN."}, "notes": ["The spectrum is that of independent particles, without local fields or spin–orbit coupling. The free electrons' damping isn't calculated, but taken as 0.1 eV. The transitions between bands are smeared by 0.1 eV, and their lifetimes, which would smooth peaks and dips, are left out.", "A reflectance is a flat surface's at normal incidence, and the colour is that of its mirror reflection in daylight. They and ε are means over polarisations. The film is free-standing and has that mean ε, and the sunlight is AM1.5G. The sphere is far smaller than the wavelength, and a value for a range is a mean over photon energy. The dip is the lowest clear local minimum from 390 to 750 nm, and its place is only rough.", "r²SCAN puts the filled d bands of Cu and Au too high, so any transitions from them begin too low, in a true metal by some tenths of an eV. r²SCAN misplaces the f levels of La, so the transitions from or to them are unreliable.", "The lowest plasmon is taken as the first energy at which ε₁ rises through zero with an ε₂ under 2, or under 5 if that zero is sharp. The strongest peak of energy loss can lie far higher. Over 8 eV ε₁ often grazes zero, so the plasmon can be many eV wide, and another zero could have counted. Its energy hasn't been tested against measurement."], "structure": {"cell": {"a": 10.956, "b": 4.413, "c": 8.617, "beta": 108.48}, "sites": [["La", "2a", 0, 0, 0], ["La", "4i", 0.3356, 0, 0.3303], ["Cu", "4i", 0.0532, 0, 0.3965], ["Cu", "4i", 0.2723, 0, 0.9509], ["Au", "4i", 0.3853, 0, 0.7228]], "relaxed_in": "r²SCAN", "starting_structure": "a calculated one from the Alexandria database"}, "values": {"unscreened_plasma_energy_of_free_electrons_eV": 4.75, "least_unscreened_plasma_energy_over_polarisations_eV": 3.94, "polarisation_of_plasmon_and_onset": "in the direction in which the crystal conducts best", "lowest_plasmon_eV": 11.65, "interband_onset_eV": null, "reflectance_percent": {"450 nm": 44, "550 nm": 52, "633 nm": 75, "650 nm": 77}, "permittivity_at_633_nm": {"ε1": -11, "ε2": 6.6}, "dip_in_reflectance": {"wavelength_nm": 510, "reflectance_percent": 37}, "interband_ε2": {"0.5 eV": 56, "0.75 eV": 49, "1 eV": 47, "1.25 eV": 40, "1.5 eV": 19, "2 eV": 6.0, "3 eV": 8.9, "5 eV": 5.0}, "plasmonic_quality_−ε1/ε2_at_633_nm": 1.6, "colour_CIELAB": {"L*": 79, "a*": 17, "b*": 13, "C*": 21}, "sunlight_absorbed_by_an_opaque_piece_percent": 33, "daylight_through_a_10_nm_film_percent": 51, "width_of_hyperbolic_range_eV": 0.0, "absorption_of_a_small_sphere_in_water_um2_per_um3": {"400 to 700 nm": 28, "700 to 1350 nm": 3.3}, "mean_interband_ε2_from_800_to_2500_nm": 42}, "ground_state": {"method": "r²SCAN", "program": "dft", "energy_above_hull_meV_per_atom": 17, "magnetic_order": "none"}, "notes_on_the_results": {"notes": ["The free electrons' plasma energy is 4.75 eV (5.1 along b, 5.1 at 25° from c and 3.9 at 44° from a). The plasmon is given for light polarised in the direction in which the crystal conducts best. That polarisation's ε₁ first rises through zero at 5.48 eV, but with an ε₂ of 4.1 that is too damped to count as a plasmon. With such a loss a zero counts only if its width is under a fifth of its energy, and this one's width is 3.21 eV. The lowest zero that is sharp, or has little loss, is the plasmon at 11.65 eV.", "Up to 8 eV, the mean ε₂ of the transitions between bands has local peaks of 9.6 at 2.8 eV and 6.4 at 6.2 eV. For light polarised in the direction in which the crystal conducts best, the ε₂ of the transitions between bands is already over 1 at 0.3 eV, the lowest energy that is looked at, so no onset is given. A clear window, in which it stays under 1 just above the plasmon, is looked for only where the plasmon lies under 5 eV.", "At 633 nm, depending on the polarisation, the reflectance runs from 71 to 77%, a contrast of 6 points.", "Between 0.5 and 5 eV, a small sphere of it in water absorbs with its most prominent peak at 2.27 eV, where its cross-section for each volume is 43 μm² per μm³ and ε is −2.3 + 5.1i for the polarisation that absorbs most. By 5 eV that cross-section has risen further, to 74. The sphere's plasmon needs ε₁ near −3.5 and a small ε₂.", "From 4.64 eV to 6.19 eV, ε₁ is negative for one polarisation and positive for another, and that is the widest of several such stretches. But to count as hyperbolic it has to be larger in size than ε₂ in both, and no such range is 0.05 eV wide. Within that stretch it comes nearest at 5.96 eV, where ε is −2.3 + 5.7i at 47° from a and 1.6 + 5.4i along b."]}, "run_times": {"this_property": ["r²SCAN single point with independent-particle optics (9 atoms, 375 k-points, 169 bands, k·p interpolation between the k-points): 55 s on 16 vCPUs (AMD EPYC)."]}}